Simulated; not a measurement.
{"formula": "Au3GeBi2", "space_group": "Imm2", "property": "optical response and colour of a metal", "method": {"name": "r²SCAN", "program": "dft", "known_error": "In our tests on 21 metals, its reflectance near 633 nm missed the measured one by 4 percentage points in the median, but by 19 to 28 in copper, TiN and AuAl₂, and in an earlier test by 38 in VN."}, "notes": ["The spectrum is that of independent particles, without local fields or spin–orbit coupling. The free electrons' damping isn't calculated, but taken as 0.1 eV. The transitions between bands are smeared by 0.1 eV, and their lifetimes, which would smooth peaks and dips, are left out.", "A reflectance is a flat surface's at normal incidence, and the colour is that of its mirror reflection in daylight. They and ε are means over polarisations. The film is free-standing and has that mean ε, and the sunlight is AM1.5G. The sphere is far smaller than the wavelength, and a value for a range is a mean over photon energy.", "r²SCAN puts the filled d bands of Au too high, so any transitions from them begin too low, in a true metal by some tenths of an eV.", "The lowest plasmon is taken as the first energy at which ε₁ rises through zero with an ε₂ under 2, or under 5 if that zero is sharp. The strongest peak of energy loss can lie far higher. Over 8 eV ε₁ often grazes zero, so the plasmon can be many eV wide, and another zero could have counted. Its energy hasn't been tested against measurement."], "values": {"unscreened_plasma_energy_of_free_electrons_eV": 6.13, "least_unscreened_plasma_energy_over_polarisations_eV": 5.18, "polarisation_of_plasmon_and_onset": "along a", "lowest_plasmon_eV": 11.11, "interband_onset_eV": null, "reflectance_percent": {"450 nm": 71, "550 nm": 73, "633 nm": 72, "650 nm": 73}, "permittivity_at_633_nm": {"ε1": -18, "ε2": 27}, "interband_ε2": {"0.5 eV": 97, "0.75 eV": 79, "1 eV": 55, "1.25 eV": 57, "1.5 eV": 42, "2 eV": 26, "3 eV": 12, "5 eV": 5.4}, "plasmonic_quality_−ε1/ε2_at_633_nm": 0.68, "colour_CIELAB": {"L*": 88, "a*": -1, "b*": 1, "C*": 1}, "sunlight_absorbed_by_an_opaque_piece_percent": 25, "daylight_through_a_10_nm_film_percent": 15, "width_of_hyperbolic_range_eV": 0.0, "absorption_of_a_small_sphere_in_water_um2_per_um3": {"400 to 700 nm": 10, "700 to 1350 nm": 2.6}, "mean_interband_ε2_from_800_to_2500_nm": 64}, "structure": {"cell": {"a": 4.028, "b": 15.812, "c": 4.271}, "sites": [["Au", "2a", 0, 0, 0], ["Au", "4d", 0, 0.3708, 0.258], ["Ge", "2b", 0, 0.5, 0.8846], ["Bi", "4d", 0, 0.1791, 0.2739]], "relaxed_in": "r²SCAN", "starting_structure": "a calculated one from the Alexandria database"}, "ground_state": {"method": "r²SCAN", "program": "dft", "energy_above_hull_meV_per_atom": 87, "magnetic_order": "none"}, "notes_on_the_results": {"notes": ["The free electrons' plasma energy is 6.13 eV (6.6 along a, 5.2 along b and 6.5 along c). The plasmon is given for light polarised along a, where the crystal conducts best. With the transitions between bands, the lowest plasmon lies at 11.11 eV, where that polarisation's ε₁ rises through zero and ε₂, with the free electrons' part, is 1.3.", "For light polarised along a, the ε₂ of the transitions between bands is already over 1 at 0.3 eV, the lowest energy that is looked at, so no onset is given. A clear window, in which it stays under 1 just above the plasmon, is looked for only where the plasmon lies under 5 eV.", "At 633 nm, depending on the polarisation, it reflects 70% along a, 73% along b and 74% along c, a contrast of 4 points.", "The absorption of a small sphere of it in water has no strong, clear peak between 0.5 and 5 eV, but rises to 97 μm² per μm³ by 5 eV. The sphere's plasmon needs ε₁ near −3.5 and a small ε₂."]}, "run_times": {"this_property": ["r²SCAN single point with independent-particle optics (6 atoms, 480 k-points, 240-point k-mesh for the optics, 92 bands, k·p interpolation between the k-points): 69 s on 4 vCPUs (AMD EPYC)."]}}